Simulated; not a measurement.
{"formula": "Ru2ZrSi", "space_group": "Cmcm", "property": "Bader charges", "method": {"name": "r²SCAN, with Bader's analysis of the density", "program": "our DFT code", "known_error": "In our tests on over 100 crystals, our DFT code's and VASP's mean charges of an element differed by 0.01 e in the median, and by about 0.3 e at most, in perchlorates, where our DFT code's match a calculation with all the electrons."}, "notes": ["A Bader charge is not an oxidation state: in a salt it's usually smaller, and in an alloy it also counts how the atoms share the space.", "Our own script averages the atoms' charges, and gives any maximum of the density on a bond between two like atoms of a non-metal or metalloid to those atoms.", "Electrons between the atoms, as in an electride, count as an atom's unless the density has a maximum there."], "values": {"mean_charges_e": {"Ru": -0.94, "Zr": 1.65, "Si": 0.22}, "mean_basin_volumes_Å3": {"Ru": 18.1, "Zr": 12.6, "Si": 11.7}}, "structure": {"cell": {"a": 3.181, "b": 10.338, "c": 7.353}, "sites": [["Ru", "8f", 0, 0.1386, 0.0411], ["Zr", "4c", 0, 0.4575, 0.25], ["Si", "4c", 0, 0.735, 0.25]], "relaxed_in": "r²SCAN", "starting_structure": "a calculated one from the Alexandria database"}, "ground_state": {"method": "r²SCAN", "program": "our DFT code", "energy_above_hull_meV_per_atom": 63, "magnetic_order": "none"}, "notes_on_the_results": {"notes": ["The remaining notes are on the crystal's structure and ground state.", "The crystal lies 63 meV per atom above another structure of this formula, one from the Materials Project in space group Fm-3m."]}, "run_times": {"this_property": ["Our DFT code, r²SCAN single point with Bader charges (8 atoms, 800 k-points): 58 s on 4 vCPUs (Intel Xeon)."]}}